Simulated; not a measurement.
{"formula": "Ca2Mn2Si3O12", "space_group": "I4_1/acd", "property": "electric field gradients and quadrupole couplings", "method": {"name": "r²SCAN+U (U = 1.7 eV on Mn)", "program": "dft", "known_error": "In our tests on 74 crystals, none a known magnet or with a U, 83 quadrupole couplings lay typically 10% from the measured ones, but small ones can be far off, and in four salts with nearly degenerate d orbitals Fe's Mössbauer splittings were mostly 1.6 to 3 times too large."}, "notes": ["The gradients are for atoms at rest. Vzz is the tensor's principal value of largest size. A coupling is the size of eQVzz/h, for the isotope's tabulated quadrupole moment Q (Stone, IAEA, INDC(NDS)-0833, 2021). A site's number counts its element's sites in the structure's order.", "The gradients are those of the magnetic state, whose order, uneven filling of the orbitals or slight distortion can give a site a gradient or an asymmetry that the structure's symmetry forbids. Where it makes a site's atoms differ, the largest is given. An NQR line leaves out the hyperfine field of that order, which would split it.", "The remaining notes are on the crystal's structure and ground state.", "In our tests on oxides, the gap in r²SCAN with a U missed measured ones by 0.5 eV on average, and was about as often too wide as too narrow.", "r²SCAN+U can choose the wrong magnetic order, or give one to a crystal that really has none."], "structure": {"origin_choice": 2, "cell": {"a": 11.857, "c": 11.713}, "sites": [["Ca", "16e", 0.1195, 0, 0.25], ["Mn", "16c", 0, 0, 0], ["Si", "8a", 0, 0.25, 0.375], ["Si", "16e", 0.3732, 0, 0.25], ["O", "32g", 0.0413, 0.0417, 0.6503], ["O", "32g", 0.0466, 0.1485, 0.9589], ["O", "32g", 0.152, 0.0349, 0.4543]], "relaxed_in": "r²SCAN+U (U = 1.7 eV on Mn)", "starting_structure": "a calculated one from the Materials Project"}, "values": {"sites": {"Ca": {"Vzz_1e21_V_per_m2": -3.13, "asymmetry": 0.16, "isotope": "43Ca", "quadrupole_coupling_size_MHz": 3.09, "highest_NQR_line_MHz": 0.661}, "Mn": {"Vzz_1e21_V_per_m2": 3.56, "asymmetry": 0.41, "Vzz_axis": "towards a neighbouring O", "isotope": "55Mn", "quadrupole_coupling_size_MHz": 28.4, "highest_NQR_line_MHz": 8.26}, "Si1": {"Vzz_1e21_V_per_m2": -0.31, "asymmetry": 0.0}, "Si2": {"Vzz_1e21_V_per_m2": 1.57, "asymmetry": 0.6}, "O1": {"Vzz_1e21_V_per_m2": 9.19, "asymmetry": 0.36, "isotope": "17O", "quadrupole_coupling_size_MHz": 5.69, "highest_NQR_line_MHz": 1.66}, "O2": {"Vzz_1e21_V_per_m2": 9.51, "asymmetry": 0.69, "isotope": "17O", "quadrupole_coupling_size_MHz": 5.89, "highest_NQR_line_MHz": 1.64}, "O3": {"Vzz_1e21_V_per_m2": 8.6, "asymmetry": 0.57, "isotope": "17O", "quadrupole_coupling_size_MHz": 5.32, "highest_NQR_line_MHz": 1.51}}}, "ground_state": {"method": "r²SCAN+U", "program": "dft", "energy_above_hull_meV_per_atom": 73, "magnetic_order": "antiferromagnetic"}, "notes_on_the_results": {"notes": ["By Löwdin's projections, Mn's d orbitals hold 4.90 electrons, and dxy + dx²−y² − (dxz + dyz)/2 − dz² is +0.06, with z along the axis of Vzz. These counts move charge from anions to cations, so they compare only between sites with like neighbours, and to about 0.03 electron. A positive imbalance makes Vzz more positive, but uneven p orbitals, which aren't counted, often outweigh it."]}, "run_times": {"this_property": ["r²SCAN+U single point with electric field gradients (76 atoms, 4×4×4 k-mesh, spin-polarised): 2.5 min on 16 vCPUs (Intel Xeon).", "r²SCAN+U single point (76 atoms, 4×4×4 k-mesh, spin-polarised): 2.0 min on 16 vCPUs (AMD EPYC).", "Together these used 72 vCPU-minutes."]}}